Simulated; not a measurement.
{"formula": "Ba2TiSnO6", "space_group": "Fm-3m", "property": "point defect", "of": {"defect": "Sn on Ti's site"}, "method": {"name": "DD-RSH-CAM supercell at one k-point, with the atoms held where r²SCAN left them after a search in PBEsol, and corrected for its size", "program": "VASP 6.6.1, with our DFT code for the band gap and the permittivities, and pydefect 0.10.1 for the correction"}, "notes": ["VASP then ran DD-RSH-CAM on three of the defect's structures and on the perfect cell, with the atoms held. Those are the states that were stable in r²SCAN or might become so, and the hybrid hasn't tested any other charge. The valence-band top is the perfect cell's highest level, moved by r²SCAN's step from its k-point to the true top, and the gap of 5.6 eV is DD-RSH-CAM's by our DFT code. These values leave out spin–orbit coupling, which hardly changes the ground state's gap. DD-RSH-CAM's share of exact exchange falls from 100% at short range to 20% at long range, which is the inverse of the crystal's electronic permittivity, and is half way between at 0.3 Å. Where a band edge is made of d levels whose shell isn't full, DD-RSH-CAM's gap can be far too wide: by 1 to 3 eV in the monoxides from MnO to NiO (Liu et al., 2020, J. Phys.: Condens. Matter 32, 015502). In our tests it is 0.7 eV too wide in TiO₂, whose shell is empty, and in LiCoO₂, whose cobalt has no moment, it is 6.5 eV where HSE06 gives 4.2.", "An electron that might trap itself beside it wasn't sought. Only the nearest neighbours are listed, so longer bonds may be left out.", "The remaining notes are on the crystal's structure and ground state.", "In a wide-gap oxide of Ti, V, Nb, Ta, Mo or W, the gap in r²SCAN is typically 0 to 15% below the measured edge of absorption, by our tests."], "caution": "Some of these results are doubtful; see the notes after them.", "values": {"host_band_gap_eV": 5.58, "stable_charges": null, "transition_levels": [{"charges": "+1/0", "above_valence_band_eV": null, "below_conduction_band_eV": null}]}, "structure": {"cell": {"a": 8.124}, "sites": [["Ba", "8c", 0.25, 0.25, 0.25], ["Ti", "4a", 0, 0, 0], ["Sn", "4b", 0.5, 0.5, 0.5], ["O", "24e", 0.2441, 0, 0]], "relaxed_in": "r²SCAN", "starting_structure": "a calculated one from the Alexandria database"}, "ground_state": {"method": "r²SCAN", "program": "our DFT code", "energy_above_hull_meV_per_atom": 0, "magnetic_order": "none"}, "notes_on_the_results": {"notes": ["Charges from +2 to −2 were calculated, in a supercell of 60 atoms whose images lie 9.9 Å apart. There, at one mean-value k-point, away from Γ, VASP relaxed 15 defect structures with PBEsol, and then, with r²SCAN, the best at each charge that the defect held. A relaxation stops, often at its first step in the second functional, once it is predicted to gain under 4 meV more in the first or 8 meV in the second, and that gain is counted. One that runs out of steps may have up to 50 meV left. The size correction (after Kumagai and Oba) uses a static permittivity of 30.", "The study in r²SCAN has these doubts. A hole traps itself beside it by 0.09 eV, and in the perfect crystal by 0.24 eV, so the defect hardly binds it, and the energy and levels at a charge of +1 aren't counted. The hybrid ran only on its structures, so a level beside a charge of +1 isn't settled here either.", "As the Fermi level rises through the gap, the defect's charge seems to go from +1 to 0. (+1/0) isn't settled, and came out 0.58 eV above the valence-band top and 5.00 eV below the conduction-band bottom. No negative state was found to be stable in the gap.", "Counting from the valence-band top, the study from r²SCAN's energies, in HSE06's gap of 4.5 eV, has (+1/0) at 0.09 eV. That puts (+1/0) 4.39 eV below HSE06's conduction-band bottom. That study's energy at a charge of +1 isn't plain r²SCAN's, whose self-interaction tends to spread a carrier. The trapped hole's energy is taken from its orbital, as calculated in the same structure without that carrier. Not all of that study's levels are settled.", "At a charge of 0, it has 6 O at 2.04 Å, where Ti had 6 O at 1.98 Å. At a charge of +1, with one unpaired electron and 71% of the atoms' spin on one O, it has 6 O at 1.99 to 2.11 Å, where Ti had 6 O at 1.98 Å.", "At a charge of +2, DD-RSH-CAM leaves a force of 1.6 eV/Å, net of any in the perfect cell, on an atom of a localised state that misses being stable by 0.01 eV, so that state might gain up to some tenths of an eV by relaxing."], "on_the_method": {"known_error": "This sort of defect wasn't checked systematically, but donors' levels deeper than 0.1 eV were 0.4 eV from measured ones on average, and anion vacancies' 0.2 eV."}}, "run_times": {"this_property": ["Our DFT code, r²SCAN DFPT permittivity and Born charges with their ground state (10 atoms, 4×4×4 k-mesh, further k-points of its own for the field's response): 16 s on 4 vCPUs (AMD EPYC).", "Our DFT code, RPA@r²SCAN dielectric matrix at one q-point with its ground state (10 atoms, 4 k-points, 1,203 empty bands, 150 eV screening cutoff): 14 s on 16 vCPUs (Intel Xeon).", "Our DFT code, DD-RSH-CAM single point (10 atoms, 4×4×4 k-mesh): 22 s on 16 vCPUs (Intel Xeon).", "Our DFT code, HSE06 single point (10 atoms, 4×4×4 k-mesh): 8 s on 16 vCPUs (AMD EPYC).", "Our DFT code, r²SCAN single point with band energies (10 atoms, 5×5×5 k-mesh, bands at 4 k-points): 8 s on 4 vCPUs (Intel Xeon).", "Our DFT code, r²SCAN DFPT Γ-point phonons, permittivity and Born charges with their ground state (10 atoms, 4×4×4 k-mesh, further k-points of its own for the field's response): 24 s on 4 vCPUs (AMD EPYC).", "pydefect, finite-size charge corrections, 20 runs: 1 to 4 s each on 4 vCPUs (AMD EPYC), summing to 40 s.", "Its runs, timed or not, include those on the perfect crystal, and the semilocal search for the defect's structures."]}}